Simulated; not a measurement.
{"material": "ZnO with Y on 12.5% of the cation sites and compensating vacancies on 6.25% of the cation sites, stress-free", "wanted": "its permittivity, stiffness and piezoelectric constants", "series": ["ZnO with 6 X on cation sites and 3 cation vacancies, in a cell of 48 formula units, stress-free: the element X changes", "ZnO with 2n Y on cation sites and n cation vacancies, in a cell of 48 formula units, stress-free: the number n changes"], "method": "Plane-wave PAW DFT in our DFT code, at 0 K, in a neutral periodic cell of 48 formula units, Zn39Y6O48, with a smooth cutoff centred at 570 eV (510 in HSE06). Structures were searched with the learned potential PET-MAD, and relaxed on the forces of r²SCAN+rVV10. The cations are in one fixed quasi-random arrangement. Vacancies and guest anions are on the lowest sites that a search of the stress-free phase found. The cell's a and c are relaxed, and it keeps its hexagonal shape. Values in r²SCAN, PBEsol, LDA and HSE06 are each relaxed again in that functional, on its own lattice. Gaps are between the last filled and the first empty level on four k-points that include Γ, after a search for lower electronic states. Optical permittivities and Born charges are by perturbation theory, on k-points that our DFT code refines. The ions' harmonic response, the stiffness and the Berry phases are by finite differences on a shifted 2×2×2 k-mesh, and in HSE06 on those four points.", "definitions": "Permittivities are relative and at fixed strain, stiffnesses are at fixed field, and piezoelectric constants are the proper ones. All are those of one domain, with no part from moving walls, hopping defects or a change of phase. Axis 3 is c, from a cation to the anion that it bonds along c, and the tensors are averaged about it. d33f = e33/C33 and e31f = e31 − e33·C13/C33 are a clamped film's, kt² = e33²/(e33² + ε₀·ε33·C33), and the sound speed is the longitudinal one at open circuit. The effective polar frequency is that at which one vibration with all the Born charges' strength would give the ions' part of the permittivity. The shifts are means along axis 3, for a field or a strain along it, and linearity is tested only there. Coordinations are Hoppe's effective ones.", "known_errors": ["Mean errors of r²SCAN+rVV10 against measurements at room temperature, with marks that were set beforehand: undoped wurtzites' stiffness, 5% on 15 values (mark 10%); undoped wurtzites' piezoelectric constants, 17% on 6 values (mark 20%); undoped wurtzites' static permittivity, 8% on 5 values (mark 15%); d33 in wurtzite alloys other than AlScN, 57% on 4 values (mark 30%), which misses; their gain in d33, 37% on 6 changes with doping (mark 50%); wurtzites' optical permittivity, 12% on 11 values (mark 10%) and 37% on 5 changes with doping (mark 50%), which misses.", "For ZnO and its alloys alone, the sizes were off by these amounts: static permittivity +12 to +18% (2 values); constants e +9 to +43% (3 values); constants d +71 to +122% (2 values); stiffness −19 to +14% (5 values); optical permittivity +13 to +20% (7 values).", "Most alloys' measured values are films' or resonators', and laboratories differ by up to about half, so that error may not all be the method's. Strained films, GaN's piezoelectric constants and hosts other than AlN, GaN and ZnO weren't checked against measurements.", "Against denser k-meshes, in three alloys, the semilocal permittivities, stiffnesses and e33 moved by 0.2% at most, and the shears' e by under 2%.", "In 8 polar cells VASP, along our DFT code's patterns of shifts, differed on average by 12.6% in the ions' part of ε33, 1.2% in e33 and 0.3% in C33.", "In 12 nitride alloys, the standard deviation between two or three quasi-random arrangements was 0 to 8% in e33, 1 to 12% in d33f and 0 to 5% in ε33."], "phases": {"wurtzite": {"static_permittivity_33": {"r²SCAN+rVV10": 10.82, "r²SCAN": 10.98, "PBEsol": 11.91, "LDA": 11.21, "HSE06": 10.5}, "static_permittivity_11": {"r²SCAN+rVV10": 11.27, "r²SCAN": 11.38, "PBEsol": 12.35, "LDA": 11.63, "HSE06": 10.56}, "optical_permittivity_33": {"r²SCAN+rVV10": 4.24, "r²SCAN": 4.19, "PBEsol": 4.8, "LDA": 4.71, "HSE06": 3.73}, "optical_permittivity_11": {"r²SCAN+rVV10": 4.15, "r²SCAN": 4.11, "PBEsol": 4.7, "LDA": 4.62, "HSE06": 3.66}, "e33_C_per_m2": {"r²SCAN+rVV10": 1.53, "r²SCAN": 1.49, "PBEsol": 1.5, "LDA": 1.54, "HSE06": 1.4}, "e31_C_per_m2": {"r²SCAN+rVV10": -0.36, "r²SCAN": -0.31, "PBEsol": -0.28, "LDA": -0.35, "HSE06": -0.26}, "e15_C_per_m2": {"r²SCAN+rVV10": -0.44, "r²SCAN": -0.39, "PBEsol": -0.37, "LDA": -0.43, "HSE06": -0.34}, "d33_pm_per_V": {"r²SCAN+rVV10": 14.5, "r²SCAN": 13.5, "PBEsol": 13.9, "LDA": 13.7, "HSE06": 12.1}, "d31_pm_per_V": {"r²SCAN+rVV10": -6.3, "r²SCAN": -5.6, "PBEsol": -5.8, "LDA": -6.0, "HSE06": -4.8}, "d15_pm_per_V": {"r²SCAN+rVV10": -14.2, "r²SCAN": -12.1, "PBEsol": -12.1, "LDA": -13.4, "HSE06": -9.5}, "d33f_pm_per_V": {"r²SCAN+rVV10": 8.39, "r²SCAN": 8.23, "PBEsol": 8.59, "LDA": 7.97, "HSE06": 7.81}, "e31f_C_per_m2": {"r²SCAN+rVV10": -1.1, "r²SCAN": -1.0, "PBEsol": -0.98, "LDA": -1.09, "HSE06": -0.88}, "thickness_coupling_kt2_percent": {"r²SCAN+rVV10": 11.8, "r²SCAN": 11.2, "PBEsol": 10.9, "LDA": 11.0, "HSE06": 10.5}, "C33_GPa": {"r²SCAN+rVV10": 182, "r²SCAN": 181, "PBEsol": 175, "LDA": 193, "HSE06": 179}, "C11_GPa": {"r²SCAN+rVV10": 161, "r²SCAN": 160, "PBEsol": 153, "LDA": 168, "HSE06": 164}, "C12_GPa": {"r²SCAN+rVV10": 102, "r²SCAN": 97, "PBEsol": 92, "LDA": 105, "HSE06": 92}, "C13_GPa": {"r²SCAN+rVV10": 89, "r²SCAN": 85, "PBEsol": 81, "LDA": 93, "HSE06": 80}, "C44_GPa": {"r²SCAN+rVV10": 31, "r²SCAN": 32, "PBEsol": 30, "LDA": 32, "HSE06": 36}, "sound_speed_along_c_km_per_s": {"r²SCAN+rVV10": 6.09, "r²SCAN": 6.08, "PBEsol": 5.95, "LDA": 6.13, "HSE06": 6.07}, "gap_eV": {"r²SCAN+rVV10": 1.29, "r²SCAN": 1.28, "PBEsol": 0.79, "LDA": 0.89, "HSE06": 2.39}, "lattice_constants_A": {"r²SCAN+rVV10": [3.247, 5.223], "r²SCAN": [3.261, 5.242], "PBEsol": [3.253, 5.236], "LDA": [3.21, 5.175], "HSE06": [3.28, 5.255]}, "what_explains_them_in_r²SCAN+rVV10": {"c_over_a": 1.609, "mean_u": 0.3772, "least_and_most_buckling_of_a_column_A": [0.52, 0.73], "volume_per_cation_site_A3": 23.85, "density_g_per_cm3": 5.586, "by_element": {"Zn": {"coordination": 3.9, "bond_A": 1.968, "bader_charge_e": 1.28, "born_charge_11_33_e": [2.05, 2.11], "shift_against_O_pm_per_MV_per_cm": 0.34, "shift_against_O_pm_per_percent_of_strain": 1.18}, "Y": {"coordination": 4.5, "bond_A": 2.203, "bader_charge_e": 2.19, "born_charge_11_33_e": [3.6, 3.77], "shift_against_O_pm_per_MV_per_cm": 0.68, "shift_against_O_pm_per_percent_of_strain": 2.9}, "O": {"coordination": 3.6, "bond_A": 1.986, "bader_charge_e": -1.31, "born_charge_11_33_e": [-2.11, -2.19]}}, "largest_shear_stress_that_the_held_shape_leaves_GPa": 1.0, "vacancies'_and_guest_anions'_sites": [{"what": "cation vacancy", "bonded_sites": ["O", "O", "O", "O"], "nearest_dopant_A": 3.2, "nearest_vacancy_A": 6.2}, {"what": "cation vacancy", "bonded_sites": ["O", "O", "O", "O"], "nearest_dopant_A": 3.2, "nearest_vacancy_A": 3.2}, {"what": "cation vacancy", "bonded_sites": ["O", "O", "O", "O"], "nearest_dopant_A": 3.2, "nearest_vacancy_A": 3.2}], "effective_polar_frequency_11_33_per_cm": [322, 346], "ions'_part_of_the_permittivity_33": {"linear": 6.58, "between fields of ±1 MV/cm": 6.58}, "with_the_ions_clamped": {"e33_C_per_m2": -0.62, "C33_GPa": 306}, "ions'_part_of_e33_C_per_m2": {"linear": 2.15, "between strains of ±0.5%": 2.15}}}}, "changes": {"from": "ZnO, stress-free", "the wurtzite phase's static permittivity along c": {"r²SCAN+rVV10": 1.3, "r²SCAN": 1.33, "PBEsol": 1.05, "LDA": 1.1, "HSE06": 1.46, "methods_agree_on_the_sign": "yes"}, "the wurtzite phase's e33, in C/m²": {"r²SCAN+rVV10": 0.2, "r²SCAN": 0.23, "PBEsol": 0.25, "LDA": 0.22, "HSE06": 0.24, "methods_agree_on_the_sign": "yes"}, "the wurtzite phase's d33 with its plane clamped, in pm/V": {"r²SCAN+rVV10": 2.44, "r²SCAN": 2.52, "PBEsol": 2.84, "LDA": 2.46, "HSE06": 2.51, "methods_agree_on_the_sign": "yes"}, "the wurtzite phase's thickness coupling kt², in %": {"r²SCAN+rVV10": 3.2, "r²SCAN": 3.4, "PBEsol": 4.0, "LDA": 3.5, "HSE06": 3.4, "methods_agree_on_the_sign": "yes"}, "the wurtzite phase's C33, in GPa": {"r²SCAN+rVV10": -41, "r²SCAN": -40, "PBEsol": -42, "LDA": -46, "HSE06": -40, "methods_agree_on_the_sign": "yes"}}, "r²SCAN+rVV10_structure_of_the_wurtzite_phase": {"cell_A": [[9.742, 0.0, 0.0], [0.0, 11.249, 0.0], [0.0, 0.0, 10.447]], "fractional_positions": {"Zn": "0.0134 0.9824 0.9723; 0.1552 0.2473 0.9966; 0.9977 0.1305 0.2392; 0.9895 0.9912 0.5052; 0.1353 0.2476 0.5033; 0.9878 0.1555 0.7460; 0.1542 0.4078 0.7444; 0.0057 0.4972 0.9829; 0.1749 0.7337 0.9973; 0.0168 0.6663 0.2507; 0.1650 0.9089 0.2399; 0.9815 0.5029 0.5215; 0.1658 0.7488 0.5066; 0.0182 0.6729 0.7457; 0.3346 0.0050 0.0236; 0.4960 0.2494 0.9848; 0.3136 0.1974 0.2393; 0.5387 0.3955 0.2453; 0.5013 0.2554 0.5194; 0.3251 0.1661 0.7511; 0.3224 0.4872 0.0413; 0.5051 0.7405 0.9988; 0.3413 0.6729 0.2476; 0.5057 0.9154 0.2454; 0.4994 0.7402 0.5191; 0.6583 0.9891 0.9838; 0.8299 0.2295 0.9961; 0.6586 0.1553 0.2461; 0.6676 0.9894 0.5075; 0.8145 0.2356 0.5035; 0.6489 0.1555 0.7459; 0.8207 0.4061 0.7530; 0.6808 0.4794 0.0021; 0.8447 0.7467 0.9956; 0.8325 0.9150 0.2400; 0.6684 0.4916 0.5212; 0.8385 0.7512 0.5029; 0.6870 0.6772 0.7574; 0.8301 0.9193 0.7458", "Y": "0.3328 0.0146 0.4703; 0.4461 0.5256 0.7786; 0.3089 0.4759 0.4368; 0.3367 0.8513 0.7792; 0.9394 0.3775 0.2664; 0.6783 0.6466 0.2505", "O": "0.0023 0.9771 0.1671; 0.1340 0.2483 0.1849; 0.9820 0.1565 0.4284; 0.1053 0.4019 0.4221; 0.9920 0.9967 0.6852; 0.1519 0.2421 0.6885; 0.9988 0.1535 0.9349; 0.1795 0.4133 0.9343; 0.0220 0.5187 0.1646; 0.1791 0.7466 0.1845; 0.0001 0.6615 0.4395; 0.1516 0.9099 0.4289; 0.9873 0.4995 0.7046; 0.1815 0.7451 0.6869; 0.0062 0.6655 0.9325; 0.1903 0.9027 0.9458; 0.3329 0.0101 0.2182; 0.4955 0.2403 0.1795; 0.3206 0.2078 0.4315; 0.5207 0.4091 0.4341; 0.3326 0.0103 0.6697; 0.4905 0.2520 0.7009; 0.3254 0.1623 0.9444; 0.4964 0.4216 0.9578; 0.3721 0.5014 0.2184; 0.5059 0.7507 0.1868; 0.3337 0.6714 0.4355; 0.5079 0.8988 0.4357; 0.3014 0.4723 0.6427; 0.4966 0.7165 0.7043; 0.3442 0.6477 0.9403; 0.4843 0.9062 0.9495; 0.6661 0.9918 0.1784; 0.8325 0.2209 0.1848; 0.6472 0.1550 0.4368; 0.8259 0.4076 0.4522; 0.6637 0.9934 0.6887; 0.8207 0.2437 0.6893; 0.6589 0.1581 0.9370; 0.8439 0.3989 0.9404; 0.7093 0.4680 0.1900; 0.8487 0.7476 0.1864; 0.6696 0.6592 0.4560; 0.8282 0.9099 0.4285; 0.6620 0.5058 0.7065; 0.8452 0.7498 0.6887; 0.6746 0.6541 0.9521; 0.8318 0.9095 0.9362"}}, "run_times": ["one phase's search with PET-MAD, and its r²SCAN+rVV10 relaxations in our DFT code, 2 runs (93 atoms): 1,209 to 2,341 s each on 8 vCPUs (Intel Xeon).", "r²SCAN+rVV10 relaxations and responses to fields and strains, for 1 phase, in our DFT code (93 atoms): 7,685 s on 16 vCPUs (Intel Xeon).", "the phases relaxed again in r²SCAN, in our DFT code, with steps from PET-MAD (93 atoms): 105 s on 8 vCPUs (Intel Xeon).", "r²SCAN relaxations and responses to fields and strains, for 1 phase, in our DFT code (93 atoms): 4,998 s on 16 vCPUs (Intel Xeon).", "the phases relaxed again in PBEsol, in our DFT code, with steps from PET-MAD (93 atoms): 63 s on 8 vCPUs (Intel Xeon).", "PBEsol relaxations and responses to fields and strains, for 1 phase, in our DFT code (93 atoms): 4,818 s on 16 vCPUs (Intel Xeon).", "the phases relaxed again in LDA, in our DFT code, with steps from PET-MAD (93 atoms): 47 s on 8 vCPUs (Intel Xeon).", "LDA relaxations and responses to fields and strains, for 1 phase, in our DFT code (93 atoms): 4,693 s on 16 vCPUs (Intel Xeon).", "HSE06 relaxations and responses to fields and strains, for 1 phase, in our DFT code (93 atoms): 230 s on one H100."]}